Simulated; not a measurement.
{"formula": "Cr2TiO5", "space_group": "C2/c", "property": "altermagnetism and spin splitting", "method": {"name": "r²SCAN+U (U = 1 eV on Cr and 1.4 eV on Ti)", "program": "dft", "known_error": "Its classing of a given order agreed with a second analysis for all 137 antiferromagnets in our tests, so it is as sure as the calculated order and structure."}, "notes": ["The remaining notes are on the crystal's structure and ground state.", "In our tests on oxides, the gap in r²SCAN with a U missed measured ones by 0.5 eV on average, and was about as often too wide as too narrow.", "r²SCAN+U can choose the wrong magnetic order, or give one to a crystal that really has none."], "caution": "The crystal's structure or ground state is in some doubt; see the notes after the results.", "values": {"is_altermagnet": false, "largest_spin_moment_within_a_sphere_μB": 2.36, "best_other_order_less_best_altermagnet_meV_per_magnetic_atom": -11}, "structure": {"cell": {"a": 9.789, "b": 5.028, "c": 7.135, "beta": 111.72}, "sites": [["Cr", "8f", 0.1233, 0.4933, 0.2135], ["Ti", "4a", 0, 0, 0], ["O", "4e", 0, 0.8068, 0.25], ["O", "8f", 0.0828, 0.3366, 0.4458], ["O", "8f", 0.1876, 0.1512, 0.1524]], "relaxed_in": "r²SCAN+U (U = 1 eV on Cr and 1.4 eV on Ti)", "starting_structure": "a calculated one from the Alexandria database"}, "ground_state": {"method": "r²SCAN+U", "program": "dft", "energy_above_hull_meV_per_atom": 55, "magnetic_order": "antiferromagnetic"}, "notes_on_the_results": {"notes": ["In the calculated order, spins are opposed in all of the Cr–Cr pairs at 2.65 Å and in all at 3.11 Å. The real crystal's pattern can be another.", "It isn't an altermagnet, since a translation takes one spin's atoms to the other's, which makes the two spins' bands the same at every k-point. Of the orders that were searched, the best altermagnet lies 11 meV per Cr higher. That compares the best order of each sort on the structure and k-points of the search's rougher runs, and so leaves out what each gains by relaxing.", "The remaining notes are on the crystal's structure and ground state.", "Another structure of this formula, one from OQMD in space group Cmcm, lies 12 meV per atom below the crystal."]}}